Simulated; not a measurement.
{"formula": "Pb(SH)Br", "space_group": "C2/m", "property": "orbital make-up of the electronic states", "method": {"name": "r²SCAN+rVV10, with Löwdin's projections of the states", "program": "our DFT code", "known_error": "In our tests on 61 crystals, our DFT code and VASP agreed within 0.05 eV on a centre and 1 point on a share nine times in ten, but another choice of orbitals often changes a share by 10 to 60% of itself, and typically moves a centre by 0.1 eV, or by 0.3 for an early metal's d and 0.7 for a metal's p."}, "notes": ["Our DFT code projects the states on free atoms' orbitals, made orthogonal by Löwdin's method, and our own script averages over energy, so counts and shares are approximate.", "A shell's centre is the mean energy of the middle 80% of its filled states, over all its element's atoms, and its marks are the means around their 10% and 90% points. Its count includes its share of the bonds, so a formally empty shell has one too.", "The shares of the highest filled and the lowest empty state are means over any states that are degenerate with them. Those within 0.3 eV can differ, since a flatter band nearby can outweigh that state.", "The rest of the states lies in shells that aren't named, such as most elements' outer s, or in no orbital, as between the atoms.", "These states are calculated without spin–orbit coupling, which would split Br 4p and Pb 6p.", "The remaining notes are on the crystal's structure and ground state.", "Without spin–orbit coupling, the gap in r²SCAN+rVV10 of a halide of Tl or Pb is typically about 10% too narrow.", "With spin–orbit coupling a gap in r²SCAN+rVV10 is usually too narrow, so it needn't be nearer the real one than the gap without."], "values": {"filled_shells": {"Pb 6s": {"electrons_per_atom": 2.0, "centre_eV": -6.5, "lower_mark_eV": -8.0, "upper_mark_eV": -0.9}, "Pb 6p": {"electrons_per_atom": 1.5, "centre_eV": null, "lower_mark_eV": null, "upper_mark_eV": -0.9}, "H 1s": {"electrons_per_atom": 0.5, "centre_eV": -4.48, "lower_mark_eV": -6.1, "upper_mark_eV": -3.0}, "S 3p": {"electrons_per_atom": 4.6, "centre_eV": -2.17, "lower_mark_eV": null, "upper_mark_eV": -0.3}, "Br 4p": {"electrons_per_atom": 5.4, "centre_eV": -1.68, "lower_mark_eV": -3.2, "upper_mark_eV": -0.7}}, "shares_within_0.3_eV_of_the_valence_band_top_percent": {"S 3p": 59, "Br 4p": 23, "Pb 6s": 12, "Pb 6p": 5, "the rest": 1}, "shares_within_0.3_eV_of_the_conduction_band_bottom_percent": {"Pb 6p": 73, "S 3p": 7, "Pb 6s": 3, "Br 4p": 3, "H 1s": 2, "the rest": 11}, "shares_of_the_highest_filled_state_percent": {"S 3p": 66, "Br 4p": 19, "Pb 6s": 11, "Pb 6p": 3, "the rest": 1}, "shares_of_the_lowest_empty_state_percent": {"Pb 6p": 74, "S 3p": 7, "Pb 6s": 3, "H 1s": 3, "Br 4p": 2, "the rest": 11}}, "structure": {"cell": {"a": 11.459, "b": 4.27, "c": 8.615, "beta": 117.42}, "sites": [["Pb", "4i", 0.1787, 0, 0.2031], ["H", "4i", 0.0839, 0, 0.632], ["S", "4i", 0.1783, 0, 0.5804], ["Br", "4i", 0.4098, 0, 0.1291]], "relaxed_in": "r²SCAN+rVV10", "starting_structure": "a calculated one, made by putting other elements into a structure from the Materials Project or the Crystallography Open Database and relaxing it with the learned potential PET-OMat"}, "ground_state": {"method": "r²SCAN+rVV10", "program": "our DFT code", "energy_above_hull_meV_per_atom": 7, "magnetic_order": "none"}, "notes_on_the_results": {"notes": ["Part of Pb 6p lies far down, among the s bands, which pull its lower mark down to −12.4 eV, and can pull its centre too, which comes out at −3.31 eV, so neither is given as a value.", "Part of S 3p lies far down, among the s bands, which pull its lower mark down to −5.6 eV, so that isn't given as a value.", "Energies are from the valence-band top, and states are counted down to −12 eV, or −17 for Pb 6s, Pb 6p, S 3p and Br 4p. A shell may have gaps between its marks, so its centre is a mean and needn't be a level. Weight in a distant band can pull a mark far out, and the centre too."]}, "run_times": {"this_property": ["Our DFT code, r²SCAN+rVV10 single point with density of states (8 atoms, 7×7×7 k-mesh, 15×15×15 k-mesh for the density of states): 59 s on 16 vCPUs (Intel Xeon)."]}}